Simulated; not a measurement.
{"formula": "Sr3SiO", "space_group": "Pnma", "property": "point defect", "of": {"defect": "interstitial Sr"}, "method": {"name": "r²SCAN+rVV10 supercell at one k-point, searched from several starting structures in PBEsol, corrected for its size, and set against HSE06's band edges", "program": "VASP 6.6.1, with our DFT code for the band edges and the permittivity, and pydefect 0.10.1 for the correction", "known_error": "This sort of defect wasn't checked systematically, but donors' levels deeper than 0.1 eV were 0.4 eV from measured ones on average, and anion vacancies' 0.6 eV; formation energies were 0.5 eV off for Schottky and Frenkel pairs, nearly all in halides, and a like calculation of neutral oxygen vacancies was 0.8 eV off."}, "notes": ["Only its likeliest places were calculated, so a lower one may have been missed. Only the nearest neighbours are listed, so longer bonds may be left out."], "caution": "Some of these results are doubtful; see the notes after them.", "values": {"stable_charges": null, "transition_levels": null, "formation_energy_with_fermi_level_at_valence_band_top_eV": null, "formation_energy_with_fermi_level_in_mid_gap_eV": null}, "structure": {"cell": {"a": 7.099, "b": 10.046, "c": 7.103}, "sites": [["Sr", "4c", 0.0069, 0.25, 0.0559], ["Sr", "8d", 0.2237, 0.0289, 0.7234], ["Si", "4c", 0.4811, 0.25, -0.0042], ["O", "4a", 0, 0, 0]], "relaxed_in": "r²SCAN+rVV10", "starting_structure": "a measured one from the Crystallography Open Database"}, "ground_state": {"method": "r²SCAN+rVV10", "program": "our DFT code", "energy_above_hull_meV_per_atom": 0, "magnetic_order": "none"}, "notes_on_the_results": {"notes": ["Charges from +2 to 0 were calculated, in a supercell of 60 atoms whose images lie 10.0 Å apart. There, at one mean-value k-point, away from Γ, VASP relaxed six defect structures with PBEsol, and then, with r²SCAN+rVV10, the best at each charge that the defect held. A relaxation stops, often at its first step in the second functional, once it is predicted to gain under 4 meV more in the first or 8 meV in the second, and that gain is counted. One that runs out of steps may have up to 50 meV left. The size correction (after Kumagai and Oba) uses a static permittivity of 24 to 28 by axis, from our DFT code's perturbation theory with r²SCAN. That functional gives this crystal a direct gap of only 0.50 eV, so the permittivity is a rough one, from a coarse k-mesh that avoids the points of high symmetry.", "The band edges are HSE06's, by our DFT code, 0.7 eV apart. Aligned by the mean electrostatic potential, HSE06's valence-band top lies 0.18 eV below r²SCAN+rVV10's, and its conduction-band bottom 0.06 eV above r²SCAN+rVV10's, whose gap is 0.47 eV with the supercell's settings. Unless it is said below, a deep level stays put while those edges move, so its depth changes by that edge's shift.", "The defect's levels aren't settled, since at a charge of 0 the whole cell rearranged. Started from the same rearrangement, the perfect supercell gains nothing that matters in PBEsol, so the rearrangement is the defect's own, and reaches too far for this cell.", "The study goes on without counting those runs of the defect, so none of the numbers below is settled. That leaves no calculated state at a charge of 0, though one there may be stable. It may lie far lower, so any formation energy below may be far too high, and any charge beyond those that were calculated is a guess. As the Fermi level rises through the gap, the defect's charge goes from +2 to +1, then 0. (+2/+1) is shallow: no deeper state of its electron was found, and a hydrogen-like model with a calculated band mass of 0.23 free-electron masses binds it by roughly 0.018 eV. (+1/0) isn't settled: at a charge of 0, a state that holds its electron may be missing. It isn't known whether the defect can turn negative.", "At a charge of +2, it has 2 O at 2.60 to 2.64 Å, 3 Sr at 2.80 to 3.17 Å and 2 Si at 2.94 to 2.97 Å, and one Sr atom has moved 1.1 Å away from it.", "Formation energy, not settled: 3.84 eV with the Fermi level in mid-gap (3.14 eV at the valence-band top and 4.52 eV or less at the conduction-band bottom), under the conditions of growth that favour the defect most, with a chemical potential, counted from the element at 0 K, of 0.00 eV for Sr, in equilibrium with elemental Sr. Under the conditions that favour it least, it costs 0.42 eV more.", "At a charge of +2 and 0 at least one starting structure didn't settle, or rearranged the whole cell, and is left out.", "These further numbers aren't settled. A state at a charge of +1 isn't counted, since some of the charge is in a band. A state at a charge of 0 isn't counted, since the whole cell rearranged. If they are counted, then by r²SCAN+rVV10's own states, at +2, +1 and 0, (+2/+1) lies 0.02 eV below the conduction-band bottom, (+1/0) lies 0.14 eV inside the conduction band and the uncounted state at a charge of 0 misses being stable by 0.14 eV. A carrier in a wide orbital is counted from its band edge there, and moves with it from r²SCAN to HSE06. The energy of so spread an electron depends on the cell. At its one k-point, the perfect crystal's lowest empty level lies 0.35 eV above the conduction-band bottom.", "The remaining notes are on the crystal's structure and ground state.", "In r²SCAN+rVV10, a gap as narrow as this crystal's is often half the real one, or less."]}, "run_times": {"this_property": ["Our DFT code, r²SCAN single point, 2 runs (20 atoms): 13 s (24 k-points) and 24 s (72 k-points) on 4 vCPUs (AMD EPYC).", "Our DFT code, r²SCAN single point with band energies (20 atoms, 54 k-points, bands at 74 k-points): 15 s on 16 vCPUs (AMD EPYC).", "Our DFT code, r²SCAN single point with band energies, 2 runs (20 atoms): 17 s (54 k-points, bands at 5 k-points) and 17 s (32 k-points, bands at 4 k-points) on 4 vCPUs (AMD EPYC).", "Our DFT code, HSE06 single point (20 atoms, 32 k-points): 62 s on 32 vCPUs (AMD EPYC).", "Our DFT code, r²SCAN DFPT permittivity and Born charges with their ground state (20 atoms, 3×3×3 k-mesh): 3.2 min on 16 vCPUs (AMD EPYC).", "Our DFT code, r²SCAN DFPT Γ-point phonons with their ground state (20 atoms, 3×3×3 k-mesh): 28 min on 16 vCPUs (AMD EPYC).", "pydefect, finite-size charge corrections, 6 runs: 2 to 3 s each on 4 vCPUs (AMD EPYC), summing to 13 s.", "Its runs, timed or not, include those on the perfect crystal, and any on an element, but not those behind its hull of competing phases."]}}